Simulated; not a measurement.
{"formula": "SrCaGe2", "space_group": "Pmc2_1", "property": "surface energy and work function", "of": {"face": "(1 0 2)", "terminations": ["Ge, with Sr at 0.19 Å beneath it as cut", "Ge, with Ca at 0.17 Å beneath it as cut"]}, "method": {"name": "r²SCAN on a slab", "program": "dft", "known_error": "In our r²SCAN tests, work functions were 0.2 eV too low on average and up to 0.7 (37 faces of 16 crystals), and five elements' mean surface energies within 21% of measurement; compounds' are untested."}, "notes": ["The surface stress is rough: in our test on one face of a metal, it went from 0.8 to 1.9 N/m with the mesh and the thickness.", "The cut breaks 8.4 Ca–Ge (3.17 to 3.38 Å), 8.4 Sr–Ca (3.83 to 4.01 Å), 8.4 Sr–Ge (3.19 to 3.46 Å) and 2.8 Ge–Ge (2.59 Å) bonds per nm², for the two new faces together.", "The slab's two sides differ, so its energy and stress are their means, and any pair of numbers is in the order of the terminations.", "The slab is bare and stoichiometric. A learned potential (PET-OMat) chose its cut and starting positions, from which r²SCAN relaxed it, with its middle held. A reconstruction may have been missed, and no other thickness was tried."], "values": {"mean_surface_energy_J_per_m2": 0.61, "work_function_eV": [3.22, 3.4], "mean_tensile_surface_stress_averaged_over_directions_N_per_m": 0.8, "outer_atoms_move_out_from_slab_middle_A": [{"Ge": -0.08}, {"Ge": -0.16}]}, "structure": {"cell": {"a": 4.082, "b": 6.016, "c": 8.697}, "sites": [["Sr", "2a", 0, 0.133, 0], ["Ca", "2b", 0.5, 0.367, 0.3626], ["Ge", "2a", 0, 0.3797, 0.6406], ["Ge", "2b", 0.5, 0.1405, 0.7182]], "relaxed_in": "r²SCAN", "starting_structure": "a calculated one from the Alexandria database", "slab": {"atoms": 32, "thickness_A": 11.9, "surface_cell": {"a": 6.02, "b": 11.93, "gamma": 90.0}}}, "ground_state": {"method": "r²SCAN", "program": "dft", "energy_above_hull_meV_per_atom": 29, "magnetic_order": "none"}, "run_times": {"this_property": ["The learned potential PET-OMat, first guess at the structure, which DFT may not use (8 atoms): 9 s on 4 vCPUs (AMD EPYC).", "The learned potential PET-OMat, screening and relaxations of candidate slabs, 3 runs (at most 112 atoms): from 28 s (1 face) to 1.8 min (13 faces) on 16 vCPUs, summing to 3.3 min.", "r²SCAN relaxation in a fixed cell, 5 runs (cell with vacuum): from 51 s (16 atoms, 54 k-points, 5 steps) to 2.6 min (32 atoms, 27 k-points, 5 steps) on 16 vCPUs (Intel Xeon), summing to 7.9 min.", "r²SCAN single point, 9 runs: from 13 s (8 atoms, 1,008 k-points) to 2.2 min (32 atoms, 70 k-points, cell with vacuum) on 16 vCPUs, summing to 7.5 min.", "Together these used 5.0 vCPU-hours.", "These runs were for 5 cuts of its faces together."]}}